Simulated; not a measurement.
{"formula": "CaMg2Ga2N4", "space_group": "Cm", "property": "band gap", "method": {"name": "HSE06, without phonons or spin–orbit coupling, but for the values that name the coupling", "program": "dft", "known_error": "In our tests on 150 semiconductors to which it gave 1 to 4 eV, HSE06 missed the measured gap by 0.3 eV on average, and was up to about 1 eV too narrow in ionic ones."}, "values": {"band_gap_eV": 2.87, "gap_type": "direct", "valence_top_at": "Γ", "conduction_bottom_at": "Γ", "least_direct_gap_eV": 2.87, "band_gap_with_spin_orbit_eV": 2.87}, "structure": {"cell": {"a": 11.35, "b": 3.291, "c": 8.157, "beta": 132.48}, "sites": [["Ca", "2a", 0, 0, 0], ["Mg", "2a", 0.2049, 0, 0.8536], ["Mg", "2a", 0.6699, 0, 0.4882], ["Ga", "2a", 0.4126, 0, 0.6173], ["Ga", "2a", 0.8525, 0, 0.2175], ["N", "2a", 0.2808, 0, 0.6911], ["N", "2a", 0.4386, 0, 0.1908], ["N", "2a", 0.6272, 0, 0.9137], ["N", "2a", 0.8484, 0, 0.4473]], "relaxed_in": "r²SCAN", "starting_structure": "a calculated one, made by putting other elements into a structure from the Materials Project or the Crystallography Open Database and relaxing it with the learned potential PET-OMat"}, "ground_state": {"method": "r²SCAN", "program": "dft", "energy_above_hull_meV_per_atom": 14, "band_gap_eV": 2.18, "magnetic_order": "none"}, "notes_on_the_results": {"notes": ["Spin–orbit coupling doesn't change the gap in r²SCAN on this structure, and so is taken not to change HSE06's."]}, "run_times": {"this_property": ["HSE06 single point with band energies (9 atoms, 81 k-points, bands at 4 k-points): 18 s on 16 vCPUs (AMD EPYC).", "r²SCAN+SOC single point with band energies (9 atoms, 81 k-points, with a search for the band edges over many further k-points): 24 s on 16 vCPUs (AMD EPYC).", "Together these used 11 vCPU-minutes.", "Of these, the runs added for a study of the band edges with spin–orbit coupling (methods run: r²SCAN+SOC) used 6.4 vCPU-minutes.", "A calculation may also rest on runs that weren't added for it."]}}